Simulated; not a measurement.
{"formula": "Nb2NiRh3", "space_group": "Cmmm", "property": "orbital make-up of the electronic states", "method": {"name": "r²SCAN, with Löwdin's projections of the states", "program": "our DFT code", "known_error": "In our tests on 61 crystals, our DFT code and VASP agreed within 0.05 eV on a centre and 1 point on a share nine times in ten, but another choice of orbitals often changes a share by 10 to 60% of itself, and typically moves a centre by 0.1 eV, or by 0.3 for an early metal's d and 0.7 for a metal's p."}, "notes": ["Our DFT code projects the states on free atoms' orbitals, made orthogonal by Löwdin's method, and our own script averages over energy, so counts and shares are approximate.", "A shell's centre is the mean energy of the middle 80% of its filled states, over all its element's atoms, and its marks are the means around their 10% and 90% points. Its count includes its share of the bonds, so a formally empty shell has one too.", "Energies are from the Fermi level, and states are counted down to −12 eV, or −17 for Nb 4d. A shell may have gaps between its marks, so its centre is a mean and needn't be a level. Weight in a distant band can pull a mark far out, and the centre too.", "Densities of states are of both spins, and are converged to about 5%, except beside narrow peaks and in dips. Those at the Fermi level are averaged over about 0.1 eV, so beside a steep edge they take in its tail.", "The rest of the states lies in shells that aren't named, such as most elements' outer s, or in no orbital, as between the atoms. Most metals' empty p shells aren't projected on, so their neighbours' counts and shares take in part of that weight."], "values": {"filled_shells": {"Nb 4d": {"electrons_per_atom": 4.1, "centre_eV": -3.44, "lower_mark_eV": -5.5, "upper_mark_eV": -0.8}, "Ni 3d": {"electrons_per_atom": 8.8, "centre_eV": -2.32, "lower_mark_eV": -4.2, "upper_mark_eV": -1.2}, "Rh 4d": {"electrons_per_atom": 8.2, "centre_eV": -3.46, "lower_mark_eV": -5.3, "upper_mark_eV": -1.4}}, "states_at_the_fermi_level_per_eV_per_atom": 0.79, "mean_states_per_eV_per_atom_in_ranges_from_the_fermi_level": {"−1.5 to 0 eV": 0.68, "−0.3 to 0 eV": 0.54, "0 to 0.3 eV": 1.28, "0 to 1.5 eV": 1.02}, "shares_at_the_fermi_level_percent": {"Nb 4d": 50, "Rh 4d": 33, "Ni 3d": 10, "the rest": 8}, "states_at_the_fermi_level_per_eV_per_atom_of_its_element": {"Nb 4d": 1.18, "Ni 3d": 0.47, "Rh 4d": 0.52}}, "structure": {"cell": {"a": 3.893, "b": 11.929, "c": 3.732}, "sites": [["Nb", "4i", 0, 0.3456, 0], ["Ni", "2a", 0, 0, 0], ["Rh", "2c", 0.5, 0, 0.5], ["Rh", "4j", 0, 0.1645, 0.5]], "relaxed_in": "r²SCAN", "starting_structure": "a calculated one from the Alexandria database"}, "ground_state": {"method": "r²SCAN", "program": "our DFT code", "energy_above_hull_meV_per_atom": 29, "magnetic_order": "none"}, "notes_on_the_results": {"notes": ["Within 1.5 eV of the Fermi level the density of states, per eV and atom and averaged over about 0.1 eV, is highest (1.48) at the lower end of that range. Within 1.5 eV of the Fermi level it is lowest (0.39) at −0.45 eV."]}, "run_times": {"this_property": ["Our DFT code, r²SCAN single point with density of states (6 atoms, 10×10×10 k-mesh, 18×18×18 k-mesh for the density of states): 24 s on 16 vCPUs (AMD EPYC)."]}}